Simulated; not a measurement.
{"formula": "FeNb3(PO4)6", "space_group": "R3", "property": "relaxed structure and formation energy", "method": {"name": "r²SCAN+U (U = 2.5 eV on Fe)", "program": "dft", "known_error": "On oxides and halides with a U in our tests, it missed measured formation enthalpies by 0.03 eV per atom and volumes by 1% on average. Its competing phases and elements may have used one too. Put on one zero, their energies agreed within 0.13 meV per atom in nine of ten, but about one magnetic run in fifty ended in another state."}, "notes": ["The hull is built from a list of measured and predicted phases of these elements, in the same method. Most of those were relaxed by a learned potential and then loosely by DFT, which in a few left the potential's cell as it was.", "The energies of the metals with a U, and of O₂, F₂ and Cl₂, each have a shift that is fitted to measured formation enthalpies.", "A label such as Nb1 counts that element's sites, in the structure's order.", "The formation energy is relative to Fe's fitted energy, bcc Nb, black P (measured enthalpies usually start from red P or else from white P, which lies higher) and O₂'s fitted energy.", "Our list of phases has no other structure of this formula, so none was compared.", "The relaxed crystal is itself among the listed phases, one from the Materials Project.", "In our tests on oxides, the gap in r²SCAN with a U missed measured ones by 0.5 eV on average, and was about as often too wide as too narrow.", "r²SCAN+U can choose the wrong magnetic order, or give one to a crystal that really has none."], "caution": "Some of these results are doubtful; see the notes after them.", "values": {"formation_energy_eV_per_atom": -2.632, "energy_above_hull_meV_per_atom": 0, "band_gap_eV": 3.28, "gap_is_direct": false, "least_direct_gap_eV": 3.31, "density_g_per_cm3": 3.13, "volume_Å3_per_atom": 14.12, "magnetic_order": "ferromagnetic", "kind_of_order_is_decided_in_this_method": false, "net_moment_μB_per_formula_unit": 5.0, "dimensions_of_bonding": 3, "is_polar": true, "nearest_neighbours_Å": {"P–O": 1.49, "Nb–O": 1.94, "Fe–O": 1.98}, "neighbours": {"Fe": "6 O (3 at 1.98 and 3 at 2.01 Å) [FeO₆ octahedron]", "Nb1, Nb2 and Nb3": "6 O at 1.94 to 1.99 Å [NbO₆ octahedron]", "P1 and P2": "4 O at 1.49 to 1.55 Å", "O1, O2, O4, O5, O6 and O7": "1 P at 1.54 to 1.55 Å and 1 Nb at 1.94 to 1.99 Å (P–O–Nb 153 to 161°)", "O3 and O8": "1 P at 1.49 Å and 1 Fe at 1.98 to 2.01 Å (P–O–Fe 148 to 149°)"}, "lowest_mixture_of_other_formulas": [{"formula": "NbO(PO4)", "space_group": "P2_1/c", "share_of_atoms": 0.618, "formation_energy_eV_per_atom": -2.8, "structure_is_from": "the Materials Project"}, {"formula": "FeP3O9", "space_group": "Cc", "share_of_atoms": 0.382, "formation_energy_eV_per_atom": -2.302, "structure_is_from": "the Materials Project"}], "energy_above_that_mixture_meV_per_atom": -23}, "structure": {"cell": {"a": 8.647, "c": 22.244}, "sites": [["Fe", "3a", 0, 0, 0.0007], ["Nb", "3a", 0, 0, 0.2182], ["Nb", "3a", 0, 0, 0.5], ["Nb", "3a", 0, 0, 0.7164], ["P", "9b", 0.003, 0.2796, 0.1066], ["P", "9b", 0.0045, 0.7178, 0.6092], ["O", "9b", 0.0122, 0.8233, 0.5524], ["O", "9b", 0.0465, 0.2087, 0.7639], ["O", "9b", 0.0523, 0.2092, 0.0532], ["O", "9b", 0.0179, 0.824, 0.2671], ["O", "9b", 0.1519, 0.474, 0.1183], ["O", "9b", 0.1615, 0.4722, 0.8311], ["O", "9b", 0.1743, 0.7093, 0.3298], ["O", "9b", 0.1753, 0.7171, 0.6167]], "relaxed_in": "r²SCAN+U (U = 2.5 eV on Fe)", "before_relaxation": {"source": "a calculated one from the Materials Project", "space_group": "R3", "cell": {"a": 8.785, "c": 22.24}, "sites": [["Fe", "3a", 0, 0, 0], ["Nb", "3a", 0, 0, 0.2182], ["Nb", "3a", 0, 0, 0.4995], ["Nb", "3a", 0, 0, 0.7175], ["P", "9b", 0.0007, 0.2813, 0.1067], ["P", "9b", 0.0065, 0.7158, 0.6087], ["O", "9b", 0.0223, 0.8273, 0.5524], ["O", "9b", 0.0276, 0.1981, 0.7677], ["O", "9b", 0.0286, 0.2012, 0.0511], ["O", "9b", 0.0297, 0.8304, 0.2674], ["O", "9b", 0.1615, 0.4689, 0.1164], ["O", "9b", 0.1614, 0.4694, 0.8311], ["O", "9b", 0.1626, 0.6932, 0.3309], ["O", "9b", 0.1656, 0.6952, 0.6143]]}}, "notes_on_the_results": {"notes": ["DFT reaches this structure both by itself and after a learned potential has taken the relaxation's first steps. No distortion of lower symmetry was looked for, except any that an order of spins or orbitals brings, so the crystal may be unstable against one.", "Another state ties with parallel spins, which are shown by convention.", "Through its 6 O, Fe shares corners with 6 P. Through its 6 O, each Nb shares corners with 6 P. Through its 4 O, each P shares corners with 1 Fe and 3 Nb.", "The magnetic order is undecided, since the lowest states are too close to rank with confidence. The spins lie 8.6 Å or more apart and hardly couple, so they would be paramagnetic at all but the lowest temperatures.", "Occupations of the d shells' natural orbitals, out of 1 for each spin, with U = 2.5 eV on Fe: Fe, majority 0.99 × 5 and minority 0.20 × 2, 0.09, 0.08 × 2.", "The band gap runs from the top of the valence bands at a point near k = (0.07, 0, 0.67) in the majority spin to the bottom of the conduction bands at a point near k = (0.2, 0.07, 0.33) in the other. At their nearest, the two edges' k-points lie 0.18 Å⁻¹ apart. The least direct gap within one spin lies at a point near k = (0.13, 0.07, 0.27). Here k is in the reciprocal axes of the conventional cell."]}, "run_times": {"relaxation_and_ground_state": ["The learned potential PET-OMat, first guess at the structure, which DFT may not use (34 atoms): 15 s on 4 vCPUs (AMD EPYC).", "r²SCAN+U single point, 10 runs (spin-polarised): from 10 s (34 atoms, 25 k-points, light settings) to 64 s (68 atoms, 49 k-points) on 16 vCPUs (AMD EPYC), summing to 4.5 min.", "r²SCAN+U relaxation, 2 runs (34 atoms, spin-polarised): 24 s (25 k-points, 7 steps) and 25 s (16 k-points, 6 steps) on 16 vCPUs (AMD EPYC).", "r²SCAN+U single point (34 atoms, 25 k-points, light settings): 47 s on 4 vCPUs (AMD EPYC).", "r²SCAN+U single point with band energies, 3 runs (34 atoms, 98 k-points, spin-polarised): from 54 s (bands at 30 k-points) to 76 s (bands at 45 k-points) on 16 vCPUs (AMD EPYC), summing to 3.1 min.", "Together these used 2.3 vCPU-hours."]}}